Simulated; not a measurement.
{"property": "capture of carriers at a defect's level", "host": "germanium", "formula": "Ge", "space_group": "Fd-3m", "defect": "As on a site of Ge next to Bi on a site of Ge", "symbol": "As_Ge–Bi_Ge", "level": "(+1/0)", "series": ["Capture at the levels of As_Ge–Bi_Ge in germanium", "Capture at the (+1/0) level of As_Ge in germanium, alone and with a neighbouring defect", "Capture at the (+1/0) level of Bi_Ge in germanium, alone and with a neighbouring defect"], "method": "Every value is calculated by DFT, and not measured, in our plane-wave PAW DFT code. Each is under its method's name: the screened hybrid HSE06; DD-r²SCAN, which is r²SCAN with a share of 1/ε∞ = 0.065 of unscreened exact exchange; the middle-range hybrid HISS; or plain r²SCAN, whose gap is too narrow. The cell has 216 sites, on the measured lattice (at 298 K, doi:10.1107/S0021889875010965), with a shifted 2×2×2 k-mesh and smooth cutoffs centred on 360 eV (HSE06 and HISS) and 390 eV (DD-r²SCAN and r²SCAN). The defect's runs and the band edges take large frozen cores for Ge. Each charge's start came from a search of many sites, shapes and spins in r²SCAN and HSE06, on an earlier build. HSE06 relaxed those starts. To find two states that a downhill path joins, one charge's structure is then given the other charge and relaxed. Each method relaxed both states at those spins, and followed each along the line through the minima, with closed shells kept unpolarised. Lower electronic states were searched for at both minima's structures, and not at the other points. The points take a looser SCF tolerance than the default, which moved a test's energy by under 0.2 meV. Where the carrier leaves its orbital on the defect, the difference of the two curves is extended as a straight line. Levels have Kumagai and Oba's correction (Phys. Rev. B 89, 195205), and count from that method's own band edges. Cross-sections follow Alkauskas, Yan and Van de Walle (Phys. Rev. B 90, 075202), on each method's anharmonic curves. All take HSE06's electron–phonon coupling with the bands within 26 meV of the edge, uncorrected for the cell's charge, and a point charge's Sommerfeld factor at HSE06's harmonic mean mass. That analysis is by our own code. There is no spin–orbit coupling, dispersion term, vibrational entropy or narrowing of the gap by vibrations.", "lab_check": {"result": "This kind missed most of the marks that were set before it was compared with measurements. Only its levels passed. The figures are HSE06's, mostly for Si, Ge and GaN, and no gate oxide or silicon nitride was checked.", "levels": "Passed in HSE06 and DD-r²SCAN, and missed in the other two. 55 of 57 were found, and missed by 0.13 eV on average (10% of the gap), and by up to 0.67. DD-r²SCAN's missed by 0.13, HISS's by 0.18 and r²SCAN's by 0.28. Differences within a host missed by 0.14 eV, which is 90% of their mean size, though those over 0.2 eV had the right sign in 93% of pairs. The only three in oxides (Ga₂O₃ and ZnO) were all about 0.4 eV too shallow (34 to 71% of their depth). HSE06's gaps of GaN and AlN are 8% too narrow, and the other hybrids' 5 to 16% too wide. Oxides' gaps may be further off.", "relaxation_energies": "Missed. 20 were too large by 0.17 eV on average (53% of the measured mean), as an offset and not a factor, and the other hybrids' were larger still. In GaN about 0.07 eV of that comes from how the measured ones are defined. Changes within a host were good to 28%, and those over 0.1 eV had the right sign in 96% of pairs. Ten phonon energies were 37% too low, largely as they leave out the ions beyond the cell.", "light": "Missed. All 16 energies were too low, by 0.45 eV on average (17%; DD-r²SCAN's missed by 12% and HISS's by 11%) and by up to 1.3 in ZnO, though changes over 0.2 eV within a host all had the right sign. Ten widths in GaN were within 11% on average, but their order was unreliable.", "cross_sections": "Missed badly. 30 of 44 got a value. The 16 that release under three times their relaxation energy were off by a median factor of 10, and by up to 10⁵. The other 14 were off by a median factor of about 6,000, and by up to 10¹⁰ or more, nearly all too low, as were all 7 at attractive centres.", "barriers": "Missed. The cross-sections' own had a value for only 11, which missed by 0.02 eV on average, or as much as their size. Of the 16 classical barriers on the curves, 8 were under 0.1 eV, and the rest were 0.12 to 2.3 eV. So a high barrier or a small cross-section here doesn't show that the real capture is slow."}, "known_error": "A random sample, of 69 levels of 25 defects, was repeated in HSE06 in a cell about twice as large, at one k-point. In gaps over 2 eV the levels moved by 0.3% of the gap on average, the relaxation energies by 1.5% of their mean and the barriers by 5% of theirs. In narrower gaps those were 1.3%, 7% and 27%, the last mostly in a few cases. Cross-sections typically moved under twofold, but at worst by over 10⁵ (in Ge). By the later, fuller set of those repeats, about one in nine distances between the minima, and one in seven Huang–Rhys factors, moved by 10% or more. Searching 26 crossings in all coordinates changed their barriers by about 20% of their mean, and lowered 5 by over 0.1 eV. In a small cell, VASP's HSE06 repeated 172 sums of the two relaxation energies to 0.3% of their mean in the wider gaps, and to 0.5% in the narrower. In one more it ended in another electronic state, and was 55% higher. A barrier that rests on an extended curve is rough. Searching 61 defects again, with three times the random moves, found a lower state at 7 of their 183 stable charges (4%).", "definitions": "Q is the mass-weighted distance along the straight line from the higher charge's minimum (x = 0) to the lower's (x = 1). A charge's relaxation energy is its energy at the other's structure above its own minimum. Its phonon energy is from the cell's curvature along Q about that minimum, and its Huang–Rhys factor counts the phonons in its relaxation. A barrier on the curves is the least classical energy at which the two states meet, with the carrier at its band's edge. Tunnelling or a crossing off the line can make a real activation energy far lower, and a repulsive centre's field adds to it. Marcus's is (released − λ)²/4λ, for the mean relaxation energy λ, where the two are within twofold. A capture is inverted if it releases more than the final charge's relaxation energy. Light's energies are vertical ones, between the level and that band's edge. They're given where they lie in the gap and both charges keep the carrier on the defect, and don't show that it glows. A width is at half height, for a Gaussian. It takes one vibration along the line for all those in the cell, and so is narrower than they would give wherever soft and stiff ones both take part. A cross-section is for direct capture by many phonons alone, into one final structure, and is the coefficient over √(3kT/m), with the density-of-states mass. It leaves out capture through excited or hydrogen-like states, other vibrations, Auger capture and light, so a real one can be far larger. The carrier is taken to be in its band, though many oxides trap holes by themselves. A host's atom between the sites, with an empty site beside it, has sometimes just swung aside by about 1 Å, with its bonds whole. A small v is a vacancy.", "notes_with_values_in_HSE06_unless_they_name_another_method": ["Some of these results are doubtful; see the notes after them."], "band_gap_eV": {"HSE06": 0.79, "DD-r²SCAN": 0.7, "HISS": 1.06, "r²SCAN": 0.45}, "level_above_valence_band_eV": {"HSE06": 0.17, "DD-r²SCAN": 0.19, "HISS": 0.41, "r²SCAN": 0.07}, "distance_between_the_minima_u½Å": {"HSE06": 10.25, "DD-r²SCAN": 9.76, "HISS": 9.26, "r²SCAN": 10.82}, "longest_move_of_an_atom_Å": {"HSE06": 0.91, "DD-r²SCAN": 0.88, "HISS": 0.86, "r²SCAN": 0.96}, "states": [{"charge": 1, "net_spin_μB": 1, "structure_in_HSE06": "One As lies 0.36 Å from a 4-fold site of Ge, with 3 Ge at 2.45 Å and 1 Bi at 2.80 Å. One Bi lies on a 4-fold site of Ge, with 3 Ge at 2.69 Å and 1 As at 2.80 Å. Those two atoms are 2.80 Å apart.", "relaxation_is_a_rough_one_from_an_extended_curve_in": "HSE06, DD-r²SCAN and r²SCAN", "relaxation_energy_eV": {"HSE06": 0.59, "DD-r²SCAN": 0.59, "HISS": 0.64, "r²SCAN": 0.57}, "phonon_energy_meV": {"HSE06": 10, "DD-r²SCAN": 10, "HISS": 11, "r²SCAN": 10}, "Huang_Rhys_factor": {"HSE06": 57.0, "DD-r²SCAN": 58.0, "HISS": 57.0, "r²SCAN": 54.0}}, {"charge": 0, "net_spin_μB": 0, "structure_in_HSE06": "One As lies between the sites, with 6 Ge at 2.44 to 3.13 Å. One Bi lies 0.41 Å from a 4-fold site of Ge, with 3 Ge at 2.70 Å and 1 As at 3.33 Å. A 4-fold site of Ge is empty, 1.29 Å from the As and 2.04 Å from the Bi. Those two atoms are 3.33 Å apart.", "relaxation_is_a_rough_one_from_an_extended_curve_in": "HSE06, DD-r²SCAN, HISS and r²SCAN", "relaxation_energy_eV": {"HSE06": 0.68, "DD-r²SCAN": 0.56, "HISS": 0.58, "r²SCAN": 0.61}, "phonon_energy_meV": {"HSE06": 13, "DD-r²SCAN": 12, "HISS": 13, "r²SCAN": 12}, "Huang_Rhys_factor": {"HSE06": 53.0, "DD-r²SCAN": 45.0, "HISS": 43.0, "r²SCAN": 51.0}}], "electron_capture": {"reaction": "As_Ge–Bi_Ge(+1) + e⁻ → As_Ge–Bi_Ge(0)", "centre": "attractive", "energy_released_eV": {"HSE06": 0.63, "DD-r²SCAN": 0.52, "HISS": 0.66, "r²SCAN": 0.37}, "barrier_rests_on_an_extended_curve_in": "HSE06, DD-r²SCAN, HISS and r²SCAN", "barrier_on_the_curves_eV": {"HSE06": 0.0, "DD-r²SCAN": 0.0, "HISS": 0.01, "r²SCAN": 0.05}, "Marcus's_barrier_eV": {"HSE06": 0.0, "DD-r²SCAN": 0.0, "HISS": 0.0, "r²SCAN": 0.02}, "no_cross_section": "No usable electron–phonon coupling was obtained."}, "hole_capture": {"reaction": "As_Ge–Bi_Ge(0) + h⁺ → As_Ge–Bi_Ge(+1)", "centre": "neutral", "energy_released_eV": {"HSE06": 0.17, "DD-r²SCAN": 0.19, "HISS": 0.41, "r²SCAN": 0.07}, "barrier_on_the_curves_eV": {"HSE06": 0.13, "DD-r²SCAN": 0.11, "HISS": 0.04, "r²SCAN": 0.17}, "Marcus's_barrier_eV": {"HSE06": 0.09, "DD-r²SCAN": 0.07, "HISS": 0.02, "r²SCAN": 0.11}, "no_cross_section": "No usable electron–phonon coupling was obtained."}, "agreement_between_methods": {"the_level_lies": {"in the gap's lower half": "HSE06, DD-r²SCAN, HISS and r²SCAN"}, "the_lower_barrier_on_the_curves_is": {"the electron's": "HSE06, DD-r²SCAN and r²SCAN", "neither, within 0.05 eV or both too high": "HISS"}, "the_electron's_capture_is": {"not inverted": "HSE06, DD-r²SCAN and r²SCAN", "inverted": "HISS"}, "the_hole's_capture_is": {"not inverted": "HSE06, DD-r²SCAN, HISS and r²SCAN"}, "range_of_λ_among_the_hybrids_as_percent_of_its_mean": 10}, "atoms_in_HSE06": {"orbital_that_takes_the_carrier": "By Löwdin's projections at x = 0.5 and one k-point, which can make like atoms differ, it has 29% on As1 (mostly p) and 13% on Bi1 (mostly s), and 12% on the half of the atoms that is furthest from the defect.", "bonds_and_near_distances_that_change_most_Å_from_+1_to_0": ["As1–Bi1 2.803 → 3.330", "Ge2–Ge8 2.430 → 2.456", "Ge7–Ge3 2.430 → 2.456", "Ge9–Ge1 2.430 → 2.456", "Ge7–Ge10 2.447 → 2.461", "Ge8–Ge11 2.447 → 2.461"], "columns": "atom | place at x = 0, in Å from the defect's middle | move to x = 1, in Å | moments at x = 0 and 1, in μB", "nearest_atoms": ["As1 | 0.81 -0.81 0.81 | 0.53 -0.53 0.53 | 0.19 0.00", "Bi1 | -0.81 0.81 -0.81 | 0.23 -0.22 0.22 | 0.12 0.00", "Ge1 | -0.82 -2.11 2.11 | -0.05 0.03 -0.03 | 0.02 0.00", "Ge2 | 2.11 0.82 2.11 | -0.03 0.05 -0.03 | 0.02 0.00", "Ge3 | 2.11 -2.11 -0.82 | -0.03 0.03 -0.05 | 0.02 0.00", "Ge4 | 0.71 2.38 -2.38 | -0.10 -0.08 0.08 | 0.07 0.00", "Ge5 | -2.38 2.38 0.71 | 0.09 -0.09 -0.10 | 0.07 0.00", "Ge6 | -2.38 -0.71 -2.38 | 0.08 0.10 0.08 | 0.07 0.00", "Ge7 | 3.48 -3.48 0.63 | 0.00 0.00 -0.06 | 0.01 0.00", "Ge8 | 3.48 -0.63 3.48 | 0.00 0.06 0.00 | 0.01 0.00", "Ge9 | 0.63 -3.48 3.48 | -0.06 0.00 0.00 | 0.01 0.00", "Ge10 | 2.02 -4.87 2.02 | -0.01 0.04 -0.01 | 0.00 0.00", "Ge11 | 2.02 -2.02 4.87 | -0.01 0.01 -0.04 | 0.00 0.00"]}, "curves_in_HSE06": {"columns": "x | Q in u½Å | the cell's energy in eV above its own minimum, of As_Ge–Bi_Ge(+1) | of As_Ge–Bi_Ge(0). Brackets mark a point that the curve leaves out, as one charge's electrons are changing their state there or before it, and a dash one that wasn't obtained.", "points": ["-0.97 | -9.95 | 2.614 | –", "-0.75 | -7.72 | 1.424 | –", "-0.54 | -5.58 | 0.652 | –", "-0.33 | -3.37 | 0.203 | (0.709)", "0.00 | 0.00 | 0.000 | (0.501)", "0.12 | 1.28 | 0.017 | (0.484)", "0.25 | 2.56 | 0.057 | (0.454)", "0.38 | 3.84 | 0.109 | 0.394", "0.50 | 5.13 | 0.169 | 0.307", "0.62 | 6.41 | 0.239 | 0.204", "0.75 | 7.69 | 0.324 | 0.105", "0.88 | 8.97 | (0.426) | 0.030", "1.00 | 10.25 | (0.409) | 0.000", "1.28 | 13.11 | (0.601) | 0.193", "1.48 | 15.21 | (1.020) | 0.616", "1.72 | 17.59 | (1.779) | 1.386", "1.98 | 20.30 | (2.889) | 2.543"]}, "host_crystal": {"primitive_cell_Å": ["0.0000 2.8289 -2.8289", "-2.8285 -2.8288 0.0000", "0.0000 2.8289 2.8289"], "supercell_matrix": [[3, 6, 3], [3, 0, 3], [3, 0, -3]], "nearest_image_Å": 17, "means_over_directions_in_HSE06": {"optical_permittivity": 15.36, "static_permittivity": 15.4}, "masses_of_one_band_and_valley_in_HSE06": {"electron": {"density_of_states": 0.21, "harmonic_mean": 0.12}, "hole": {"density_of_states": 0.39, "harmonic_mean": 0.077}}}, "notes_on_the_results": {"notes_with_values_in_HSE06_unless_they_name_another_method": ["As_Ge–Bi_Ge(+1) is never the lowest charge (a negative U), by at least 0.13 eV: +2 and 0 are equal at 0.30 eV from the valence band's edge.", "In As_Ge–Bi_Ge(0), As has left its site.", "When the lowest As_Ge–Bi_Ge(0) was given a hole, a carrier stayed spread over the cell as it relaxed.", "In HSE06 and DD-r²SCAN the curves leave out one or more points at or between the minima, from where the energy or slope breaks from their trend, so barriers beyond that are less sure.", "In HSE06, DD-r²SCAN, HISS and r²SCAN an atom moves by over 0.6 Å, so one straight vibration describes the change only roughly."]}, "run_times": ["HSE06 relaxation and search for lower electronic states in our DFT code, 4 runs (216 atoms): 33 to 52 s each on one H100.", "HSE06 in our DFT code: both charges' relaxations, the points of both curves, and the searches for lower electronic states (216 atoms): 519 s on one H100.", "HSE06 relaxation of the perfect supercell, and band edges in the primitive cell, in our DFT code (216 atoms): 15 s on one H100.", "DD-r²SCAN in our DFT code: both charges' relaxations, the points of both curves, and the searches for lower electronic states (216 atoms): 774 s on one H100.", "DD-r²SCAN relaxation of the perfect supercell, and band edges in the primitive cell, in our DFT code (216 atoms): 21 s on one H200.", "HISS in our DFT code: both charges' relaxations, the points of both curves, and the searches for lower electronic states (216 atoms): 475 s on one H100.", "HISS relaxation of the perfect supercell, and band edges in the primitive cell, in our DFT code (216 atoms): 36 s on one H200.", "r²SCAN in our DFT code: both charges' relaxations, the points of both curves, and the searches for lower electronic states (216 atoms): 6,013 s on 32 vCPUs (Intel Xeon 6975P-C).", "r²SCAN relaxation of the perfect supercell, and band edges in the primitive cell, in our DFT code (216 atoms): 46 s on 32 vCPUs (AMD EPYC)."]}